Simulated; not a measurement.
{"subject": "A step of wet etching: the Si–Si bond of SiHF–Si on an edge of a ten-atom cage cut from silicon and capped with H, as on a (100) face, attacked in water by NH₂O⁻, with 3 further water molecules", "context": "The cluster is a free molecule that stands for one site of silicon, with no lattice to hold it. The etchant is met in alkalis with hydroxylamine. Clusters and etchants are crossed systematically, so this needn't be a workable etch, and one step's rate isn't a film's etch rate.", "cluster_smiles": "F[SiH:1]1[SiH]2[SiH2][SiH]3[SiH2][SiH]([SiH2]2)[SiH2][SiH:2]1[SiH2]3", "etchant_smiles": "[O-:3]N", "numbered_atoms": "1 is the centre, 2 leaves it, and 3 or an atom like it attacks. Protons on N, O, S and halogens are free to move, so the names are of the starting forms.", "total_charge": -1, "method": {"search": "A learned potential (OrbMol-v2), with a correction for the solvent that we fitted to DFT, searched at random for the complexes, intermediates and saddles, with protons passing directly or by way of the other molecules. It kept only paths on which the named etchant breaks the named bond, though a water may bind the centre too, and which leave the cluster's other bonds whole. So an attack by another of the molecules, on another bond or on a capping group may be faster. Most of that search ran on a quicker network that we taught to copy the potential, which then refined the lowest. All structures are closed shells, so no path by way of radicals, or of the solid's own electrons and holes, was searched.", "structures_and_vibrations": "B3LYP-D4 in PySCF, in a C-PCM continuum of water with SMD's radii (but at least 2 Å for metals), then converged the lowest candidates, followed each saddle downhill to both its ends by relaxations in short steps, and gave the vibrations, by differences of its forces. Its basis is def2-SVP on H to F, and def2-TZVP on heavier atoms without the main groups' f functions, with diffuse functions on N, chalcogens and halogens. Every structure, vibration and energy here is from DFT or beyond. ", "energies": "Final energies are single points by PySCF, in the def2-TZVPD basis with density fitting, in SMD's continuum of water at 25 °C, with SMD18's radii for Br and I and at least 2 Å for each metal. Elements past Kr have def2's scalar-relativistic core potentials, and there is no other relativity, no spin–orbit coupling and no counterpoise correction. The second continuum is C-PCM, with 1.2 times the van der Waals radii (1.32 Å for H, and at least 2.4 Å for metals) and no surface tensions. The values in a vacuum are on the same structures. There most ions with two or more negative charges don't bind their last electrons, which only the basis holds in.", "charges_and_bond_orders": "Charges, Wiberg's bond orders (both in intrinsic atomic orbitals) and frontier levels are ωB97M-V's in SMD. Atoms are numbered by their lines in that point's own structure, and angles are in degrees.", "free_energies": "A free energy adds to each method's energy the zero-point and thermal terms of a rigid rotor and harmonic oscillator, with Grimme's free-rotor entropy for soft modes, at 1 mol/L. Each state is the lowest arrangement that was found for it, with no symmetry number or entropy of conformers, so values are for one bond. Changes of conformer and of hydrogen bonds, the moves of protons away from an intermediate's centre or within the reactants' and products' complexes, and a metal's uptake of water are all taken to be fast.", "barriers_and_rates": "The barrier is the largest rise in free energy along the path, from the separate reactants, their complex, or any intermediate that is reached before that rise's top. B3LYP-D4, with estimated thermal terms, judges which minima off the path are so reached. But where such a minimum seemed deep enough to raise the barrier, and its way in lay within about 30 kJ/mol of that top, ωB97M-V at 25 °C settles it for all methods. Every method's barrier is along the path that is lowest by ωB97M-V, which needn't be its own lowest. Rates are Eyring's, with no tunnelling or recrossing. The continuum is that of pure water at 25 °C at every temperature, which is a rough stand-in for a hot or concentrated bath, and its own entropy is counted in the energy. Bringing molecules together costs a gas's entropy here, so a barrier from the separate reactants probably grows too fast with temperature, by roughly 15 kJ/mol in 100 K, and these rates give no reliable activation energy."}, "known_errors": "These calculations missed their check against measurements, in every method. On 31 measured rates of molecules in water, ωB97M-V's barriers are 13 kJ/mol (17%) off on average, which is over a hundredfold in rate. It orders 49 of 53 clearly different pairs of molecules' rates rightly, but its differences are about as far off as the measured ones are large. Against 19 etch rates of Si, Ge and their compounds, each taken as one site's barrier, it's 27 kJ/mol (30%) off, and orders only 16 of 21 clear pairs rightly, so it doesn't predict selectivities. Its 22 activation energies are 30 kJ/mol (51%) too low on average. No molecule tested an oxidation, fluoride's attack on Si, or any bond of Si or Ge but Si–O, and nothing tested HfO₂, ZrO₂, a low-k film or any III–V compound but AlN. For Si–Si and Si–H bonds, ωB97M-V's barriers are 4 kJ/mol (5%) off on average against five etch rates of silicon, in baths with no oxidant. In our own tests, three new searches in place of the one, with an earlier and less thorough way of following them up, moved 102 barriers by 4 kJ/mol (6%) on average, 13 of them by over 10, and by at most 26. Converging and vibrating the structures again in a triple-zeta basis on every atom moved 21 smaller cases' barriers by 1.2 kJ/mol (1.4%) on average, and by at most 4. The forces leave out the grid's response. Adding it, on a finer grid, moved 34 structures' free energies by 0.3 kJ/mol on average (0.4% of a typical barrier), and by at most 3.", "separate_reactants": {"about": "The zero of every level is the cluster alone at 1 mol/L, and the etchant together with its waters at 1 mol/L, each in the continuum. The etchant's waters are arranged as in a further search, for forms with fewer hydrogen bonds, whose softer vibrations lower the free energy. ", "cluster": {"centre": "Si2", "centre's_charge": 0.78, "centre's_neighbours": [{"atoms": "Si2–Si10", "group": "SiH(Si)(Si), which leaves", "length_ang": 2.346, "bond_order": 0.96, "charge": -0.01}, {"atoms": "Si2–F1", "group": "F", "length_ang": 1.648, "bond_order": 0.6, "charge": -0.59, "hydrogen_bonds_accepted": 0, "angle_from_the_leaving_atom": 109}, {"atoms": "Si2–Si3", "group": "SiH(Si)(Si)", "length_ang": 2.346, "bond_order": 0.96, "charge": -0.01, "angle_from_the_leaving_atom": 111}, {"atoms": "Si2–H12", "group": "H", "length_ang": 1.487, "bond_order": 0.92, "charge": -0.13, "angle_from_the_leaving_atom": 111}], "highest_filled_eV": -9.369, "lowest_empty_eV": 0.244}, "etchant_with_its_waters": {"molecules": "H₂NO⁻ + 3 H₂O", "highest_filled_eV": -8.154, "imaginary_modes_counted_as_real_per_cm": ["20i"]}}, "mechanism": "associative: the centre takes a new group, and the bond breaks afterwards", "lowest_path_found": [{"point": "the reactants' complex", "molecules": "Si₁₀H₁₅F + H₂NO⁻ + 3 H₂O", "free_energy_at_25_C_kJ_per_mol": {"ωB97M-V": 20.6, "PBE0-D3(BJ)": 30.4, "r²SCAN-D4": 23.2, "LC-ωPBE-D3(BJ)": 25.3, "ωB97M-V in C-PCM": 30.9}, "energy_without_thermal_terms_by_ωB97M-V_kJ_per_mol": -47.7, "centre": "Si2", "centre's_charge": 0.77, "centre's_neighbours": [{"atoms": "Si2–Si10", "group": "SiH(Si)(Si), which leaves", "length_ang": 2.342, "bond_order": 0.96, "charge": 0.01}, {"atoms": "Si2–F1", "group": "F", "length_ang": 1.662, "bond_order": 0.57, "charge": -0.6, "hydrogen_bonds_accepted": 0, "angle_from_the_leaving_atom": 105}, {"atoms": "Si2–Si3", "group": "SiH(Si)(Si)", "length_ang": 2.342, "bond_order": 0.96, "charge": 0.01, "angle_from_the_leaving_atom": 112}, {"atoms": "Si2–H17", "group": "H", "length_ang": 1.478, "bond_order": 0.92, "charge": -0.12, "angle_from_the_leaving_atom": 115}]}, {"point": "held point 1", "what": "No clearly lower saddle was found for this part, in which Si2–O12 forms. So B3LYP-D4 held that bond at a series of lengths, and relaxed each structure from its neighbour, starting from an arrangement that the learned potential had searched for. This is that scan's highest point.", "scan's_lengths_ang": [1.87, 1.92, 2.07, 2.23, 2.39, 2.56, 2.72, 2.88, 3.04, 3.21, 3.37], "scan's_B3LYP-D4_energies_above_a_minimum_with_the_bond_whole_kJ_per_mol": [10.9, 11.1, 17.1, 26.1, 34.5, 41.3, 46.7, 51.3, 56.4, 61.6, 64.2], "free_energy_at_25_C_kJ_per_mol": {"ωB97M-V": 27.3, "PBE0-D3(BJ)": 33.6, "r²SCAN-D4": 27.1, "LC-ωPBE-D3(BJ)": 31.0, "ωB97M-V in C-PCM": 34.4}, "energy_without_thermal_terms_by_ωB97M-V_kJ_per_mol": -41.3, "centre": "Si2", "centre's_charge": 0.77, "centre's_neighbours": [{"atoms": "Si2–Si10", "group": "SiH(Si)(Si), which leaves", "length_ang": 2.346, "bond_order": 0.96, "charge": 0.0}, {"atoms": "Si2–F1", "group": "F", "length_ang": 1.659, "bond_order": 0.58, "charge": -0.6, "hydrogen_bonds_accepted": 0, "angle_from_the_leaving_atom": 105}, {"atoms": "Si2–Si3", "group": "SiH(Si)(Si)", "length_ang": 2.346, "bond_order": 0.96, "charge": -0.01, "angle_from_the_leaving_atom": 111}, {"atoms": "Si2–O12", "group": "O(N)", "length_ang": 3.366, "bond_order": 0.03, "charge": -0.66, "hydrogen_bonds_accepted": 2, "angle_from_the_leaving_atom": 84}, {"atoms": "Si2–H17", "group": "H", "length_ang": 1.479, "bond_order": 0.92, "charge": -0.12, "angle_from_the_leaving_atom": 116}]}, {"point": "intermediate 1", "what": "an adduct", "molecules": "Si₁₀H₁₇NOF⁻ + 3 H₂O", "free_energy_at_25_C_kJ_per_mol": {"ωB97M-V": -38.3, "PBE0-D3(BJ)": -27.0, "r²SCAN-D4": -29.5, "LC-ωPBE-D3(BJ)": -30.9, "ωB97M-V in C-PCM": -39.5}, "energy_without_thermal_terms_by_ωB97M-V_kJ_per_mol": -118.1, "centre": "Si2", "centre's_charge": 0.82, "centre's_neighbours": [{"atoms": "Si2–Si10", "group": "SiH(Si)(Si), which leaves", "length_ang": 2.367, "bond_order": 0.91, "charge": -0.01}, {"atoms": "Si2–F1", "group": "F", "length_ang": 1.777, "bond_order": 0.41, "charge": -0.68, "hydrogen_bonds_accepted": 0, "angle_from_the_leaving_atom": 91}, {"atoms": "Si2–Si3", "group": "SiH(Si)(Si)", "length_ang": 2.369, "bond_order": 0.92, "charge": -0.03, "angle_from_the_leaving_atom": 111}, {"atoms": "Si2–O12", "group": "O(N)", "length_ang": 1.867, "bond_order": 0.47, "charge": -0.63, "hydrogen_bonds_accepted": 1, "angle_from_the_leaving_atom": 87}, {"atoms": "Si2–H17", "group": "H", "length_ang": 1.498, "bond_order": 0.89, "charge": -0.18, "angle_from_the_leaving_atom": 129}]}, {"point": "saddle 1", "what": "Between the two ends of its descents, Si2–O14 forms and H35 moves from O14 to N13.", "unstable_mode_per_cm": "588i", "that_mode_mostly_changes": ["N13–H35", "O14–H35"], "free_energy_at_25_C_kJ_per_mol": {"ωB97M-V": 15.7, "PBE0-D3(BJ)": 20.1, "r²SCAN-D4": 11.3, "LC-ωPBE-D3(BJ)": 26.9, "ωB97M-V in C-PCM": 13.2}, "energy_without_thermal_terms_by_ωB97M-V_kJ_per_mol": -58.4, "centre": "Si2", "centre's_charge": 0.98, "centre's_neighbours": [{"atoms": "Si2–Si10", "group": "SiH(Si)(Si), which leaves", "length_ang": 2.433, "bond_order": 0.8, "charge": -0.06}, {"atoms": "Si2–F1", "group": "F", "length_ang": 1.769, "bond_order": 0.41, "charge": -0.63, "hydrogen_bonds_accepted": 1, "angle_from_the_leaving_atom": 88}, {"atoms": "Si2–Si3", "group": "SiH(Si)(Si)", "length_ang": 2.462, "bond_order": 0.77, "charge": -0.1, "angle_from_the_leaving_atom": 95}, {"atoms": "Si2–O12", "group": "O(N)", "length_ang": 1.828, "bond_order": 0.5, "charge": -0.66, "hydrogen_bonds_accepted": 0, "angle_from_the_leaving_atom": 174}, {"atoms": "Si2–O14", "group": "OH₂", "length_ang": 2.064, "bond_order": 0.31, "charge": -0.74, "hydrogen_bonds_accepted": 1, "angle_from_the_leaving_atom": 91}, {"atoms": "Si2–H17", "group": "H", "length_ang": 1.516, "bond_order": 0.8, "charge": -0.24, "angle_from_the_leaving_atom": 95}], "other_changing_bonds": [{"atoms": "N13–H35", "length_ang": 1.359, "bond_order": 0.36}, {"atoms": "O14–H35", "length_ang": 1.141, "bond_order": 0.49}]}, {"point": "intermediate 2", "what": "an adduct", "molecules": "Si₁₀H₁₉NO₂F⁻ + 2 H₂O", "free_energy_at_25_C_kJ_per_mol": {"ωB97M-V": -9.6, "PBE0-D3(BJ)": -0.6, "r²SCAN-D4": -7.6, "LC-ωPBE-D3(BJ)": 9.3, "ωB97M-V in C-PCM": -14.9}, "energy_without_thermal_terms_by_ωB97M-V_kJ_per_mol": -95.8, "centre": "Si2", "centre's_charge": 1.12, "centre's_neighbours": [{"atoms": "Si2–Si10", "group": "SiH(Si)(Si), which leaves", "length_ang": 2.563, "bond_order": 0.64, "charge": -0.14}, {"atoms": "Si2–F1", "group": "F", "length_ang": 1.741, "bond_order": 0.45, "charge": -0.66, "hydrogen_bonds_accepted": 0, "angle_from_the_leaving_atom": 92}, {"atoms": "Si2–Si3", "group": "SiH(Si)(Si)", "length_ang": 2.433, "bond_order": 0.73, "charge": -0.07, "angle_from_the_leaving_atom": 93}, {"atoms": "Si2–O12", "group": "O(N)", "length_ang": 1.881, "bond_order": 0.45, "charge": -0.62, "hydrogen_bonds_accepted": 0, "angle_from_the_leaving_atom": 89}, {"atoms": "Si2–O14", "group": "OH", "length_ang": 1.797, "bond_order": 0.49, "charge": -0.91, "hydrogen_bonds_accepted": 1, "angle_from_the_leaving_atom": 175}, {"atoms": "Si2–H17", "group": "H", "length_ang": 1.536, "bond_order": 0.7, "charge": -0.29, "angle_from_the_leaving_atom": 83}]}, {"point": "saddle 2", "what": "Between the two ends of its descents, Si2–Si10 breaks.", "unstable_mode_per_cm": "102i", "that_mode_mostly_changes": ["Si2–Si10"], "free_energy_at_25_C_kJ_per_mol": {"ωB97M-V": -8.8, "PBE0-D3(BJ)": 1.2, "r²SCAN-D4": -6.0, "LC-ωPBE-D3(BJ)": 13.0, "ωB97M-V in C-PCM": -14.9}, "energy_without_thermal_terms_by_ωB97M-V_kJ_per_mol": -93.7, "centre": "Si2", "centre's_charge": 1.15, "centre's_neighbours": [{"atoms": "Si2–Si10", "group": "SiH(Si)(Si), which leaves", "length_ang": 2.672, "bond_order": 0.55, "charge": -0.19}, {"atoms": "Si2–F1", "group": "F", "length_ang": 1.737, "bond_order": 0.46, "charge": -0.66, "hydrogen_bonds_accepted": 0, "angle_from_the_leaving_atom": 91}, {"atoms": "Si2–Si3", "group": "SiH(Si)(Si)", "length_ang": 2.414, "bond_order": 0.76, "charge": -0.06, "angle_from_the_leaving_atom": 91}, {"atoms": "Si2–O12", "group": "O(N)", "length_ang": 1.875, "bond_order": 0.45, "charge": -0.62, "hydrogen_bonds_accepted": 0, "angle_from_the_leaving_atom": 88}, {"atoms": "Si2–O14", "group": "OH", "length_ang": 1.784, "bond_order": 0.5, "charge": -0.91, "hydrogen_bonds_accepted": 1, "angle_from_the_leaving_atom": 174}, {"atoms": "Si2–H17", "group": "H", "length_ang": 1.527, "bond_order": 0.72, "charge": -0.28, "angle_from_the_leaving_atom": 81}]}, {"point": "intermediate 3", "what": "an intermediate with the bond broken and a new group on the centre", "molecules": "Si₁₀H₁₉NO₂F⁻ + 2 H₂O", "free_energy_at_25_C_kJ_per_mol": {"ωB97M-V": -33.6, "PBE0-D3(BJ)": -17.4, "r²SCAN-D4": -23.2, "LC-ωPBE-D3(BJ)": -6.5, "ωB97M-V in C-PCM": -39.5}, "energy_without_thermal_terms_by_ωB97M-V_kJ_per_mol": -114.6, "centre": "Si2", "centre's_charge": 1.31, "centre's_neighbours": [{"atoms": "Si2–Si10", "group": "SiH(Si)(Si), which leaves", "length_ang": 5.467, "bond_order": 0, "charge": -0.42}, {"atoms": "Si2–F1", "group": "F", "length_ang": 1.737, "bond_order": 0.47, "charge": -0.66, "hydrogen_bonds_accepted": 0, "angle_from_the_leaving_atom": 146}, {"atoms": "Si2–Si3", "group": "SiH(Si)(Si)", "length_ang": 2.359, "bond_order": 0.88, "charge": -0.07, "angle_from_the_leaving_atom": 55}, {"atoms": "Si2–O12", "group": "O(N)", "length_ang": 1.893, "bond_order": 0.42, "charge": -0.61, "hydrogen_bonds_accepted": 1, "angle_from_the_leaving_atom": 41}, {"atoms": "Si2–O14", "group": "OH", "length_ang": 1.691, "bond_order": 0.69, "charge": -0.91, "hydrogen_bonds_accepted": 0, "angle_from_the_leaving_atom": 90}, {"atoms": "Si2–H17", "group": "H", "length_ang": 1.485, "bond_order": 0.85, "charge": -0.21, "angle_from_the_leaving_atom": 115}]}, {"point": "saddle 3", "what": "Between the two ends of its descents, H32 moves from N13 to Si10.", "unstable_mode_per_cm": "1073i", "that_mode_mostly_changes": ["N13–H32", "Si10–H32"], "free_energy_at_25_C_kJ_per_mol": {"ωB97M-V": -4.9, "PBE0-D3(BJ)": 3.0, "r²SCAN-D4": -13.2, "LC-ωPBE-D3(BJ)": 15.3, "ωB97M-V in C-PCM": -12.4}, "energy_without_thermal_terms_by_ωB97M-V_kJ_per_mol": -69.5, "centre": "Si2", "centre's_charge": 1.32, "centre's_neighbours": [{"atoms": "Si2–Si10", "group": "SiH(Si)(Si), which leaves", "length_ang": 4.428, "bond_order": 0, "charge": -0.17}, {"atoms": "Si2–F1", "group": "F", "length_ang": 1.767, "bond_order": 0.43, "charge": -0.68, "hydrogen_bonds_accepted": 0, "angle_from_the_leaving_atom": 114}, {"atoms": "Si2–Si3", "group": "SiH(Si)(Si)", "length_ang": 2.381, "bond_order": 0.85, "charge": -0.08, "angle_from_the_leaving_atom": 73}, {"atoms": "Si2–O12", "group": "O(N)", "length_ang": 1.797, "bond_order": 0.53, "charge": -0.66, "hydrogen_bonds_accepted": 0, "angle_from_the_leaving_atom": 72}, {"atoms": "Si2–O14", "group": "OH", "length_ang": 1.699, "bond_order": 0.67, "charge": -0.87, "hydrogen_bonds_accepted": 1, "angle_from_the_leaving_atom": 56}, {"atoms": "Si2–H17", "group": "H", "length_ang": 1.491, "bond_order": 0.84, "charge": -0.23, "angle_from_the_leaving_atom": 156}], "other_changing_bonds": [{"atoms": "Si10–H32", "length_ang": 1.828, "bond_order": 0.57}, {"atoms": "N13–H32", "length_ang": 1.394, "bond_order": 0.36}], "other_imaginary_modes_counted_as_real_per_cm": ["12i"]}, {"point": "the products' complex", "molecules": "Si₁₀H₁₉NO₂F⁻ + 2 H₂O", "free_energy_at_25_C_kJ_per_mol": {"ωB97M-V": -119.0, "PBE0-D3(BJ)": -80.5, "r²SCAN-D4": -101.5, "LC-ωPBE-D3(BJ)": -94.3, "ωB97M-V in C-PCM": -120.4}, "energy_without_thermal_terms_by_ωB97M-V_kJ_per_mol": -192.1, "centre": "Si2", "centre's_charge": 1.28, "centre's_neighbours": [{"atoms": "Si2–Si10", "group": "SiH₂(Si)(Si), which leaves", "length_ang": 4.587, "bond_order": 0, "charge": 0.23}, {"atoms": "Si2–F1", "group": "F", "length_ang": 1.78, "bond_order": 0.41, "charge": -0.63, "hydrogen_bonds_accepted": 0}, {"atoms": "Si2–Si3", "group": "SiH(Si)(Si)", "length_ang": 2.353, "bond_order": 0.86, "charge": -0.04}, {"atoms": "Si2–O12", "group": "O(N)", "length_ang": 1.797, "bond_order": 0.53, "charge": -0.63, "hydrogen_bonds_accepted": 1}, {"atoms": "Si2–O14", "group": "OH", "length_ang": 1.692, "bond_order": 0.69, "charge": -0.91, "hydrogen_bonds_accepted": 0}, {"atoms": "Si2–H17", "group": "H", "length_ang": 1.493, "bond_order": 0.84, "charge": -0.24}]}], "barrier": {"at_25_C_kJ_per_mol": {"ωB97M-V": 54.0, "PBE0-D3(BJ)": 47.0, "r²SCAN-D4": 40.8, "LC-ωPBE-D3(BJ)": 57.8, "ωB97M-V in C-PCM": 52.6}, "range_over_the_methods_kJ_per_mol": 17.0, "that_range_as_percent_of_ωB97M-V's_barrier": 32, "by_ωB97M-V_it_runs": "from intermediate 1 to saddle 1", "its_parts_by_ωB97M-V_kJ_per_mol": {"energy_in_a_vacuum": 65.7, "the_continuum": -6.1, "zero_point_energy": -7.4, "thermal_enthalpy": -2.5, "minus_T_times_entropy": 4.2}, "the_same_rise_by_the_structures'_B3LYP-D4_kJ_per_mol": 65.5}, "rates": [{"celsius": 25, "barrier_by_ωB97M-V_kJ_per_mol": 54.0, "log10_of_the_rate_per_second_with_1_mol_per_L_of_etchant": {"ωB97M-V": 3.3, "PBE0-D3(BJ)": 4.6, "r²SCAN-D4": 5.6, "LC-ωPBE-D3(BJ)": 2.7, "ωB97M-V in C-PCM": 3.6}}, {"celsius": 80, "barrier_by_ωB97M-V_kJ_per_mol": 54.9, "log10_of_the_rate_per_second_with_1_mol_per_L_of_etchant": {"ωB97M-V": 4.8, "PBE0-D3(BJ)": 5.8, "r²SCAN-D4": 6.7, "LC-ωPBE-D3(BJ)": 4.2, "ωB97M-V in C-PCM": 5.0}}], "another_path": {"mechanism": "associative: the centre takes a new group, and the bond breaks afterwards", "points": ["the reactants' complex", {"point": "held point 2", "what": "No lower saddle was found for this part, in which Si2–O14 forms and H35 moves from O14 to O12. In its place this is the structure relaxed with Si2–O14 held apart, from which DFT falls to the bonded side when it's let go.", "force_left_on_that_bond_eV_per_ang": 0.09, "free_energy_at_25_C_kJ_per_mol": {"ωB97M-V": 31.1, "PBE0-D3(BJ)": 38.0, "r²SCAN-D4": 33.5, "LC-ωPBE-D3(BJ)": 35.1, "ωB97M-V in C-PCM": 36.2}, "energy_without_thermal_terms_by_ωB97M-V_kJ_per_mol": -30.8, "centre": "Si2", "centre's_charge": 0.77, "centre's_neighbours": [{"atoms": "Si2–Si10", "group": "SiH(Si)(Si), which leaves", "length_ang": 2.348, "bond_order": 0.96, "charge": -0.0}, {"atoms": "Si2–F1", "group": "F", "length_ang": 1.656, "bond_order": 0.58, "charge": -0.6, "hydrogen_bonds_accepted": 0, "angle_from_the_leaving_atom": 105}, {"atoms": "Si2–Si3", "group": "SiH(Si)(Si)", "length_ang": 2.348, "bond_order": 0.96, "charge": -0.0, "angle_from_the_leaving_atom": 111}, {"atoms": "Si2–O14", "group": "OH₂", "length_ang": 3.367, "bond_order": 0, "charge": -0.84, "hydrogen_bonds_accepted": 0, "angle_from_the_leaving_atom": 85}, {"atoms": "Si2–H17", "group": "H", "length_ang": 1.48, "bond_order": 0.92, "charge": -0.12, "angle_from_the_leaving_atom": 114}]}, {"point": "intermediate 4", "what": "an adduct", "molecules": "Si₁₀H₁₆OF⁻ + H₃NO + 2 H₂O", "free_energy_at_25_C_kJ_per_mol": {"ωB97M-V": -27.8, "PBE0-D3(BJ)": -23.1, "r²SCAN-D4": -24.8, "LC-ωPBE-D3(BJ)": -14.3, "ωB97M-V in C-PCM": -35.0}, "energy_without_thermal_terms_by_ωB97M-V_kJ_per_mol": -109.5, "centre": "Si2", "centre's_charge": 1.05, "centre's_neighbours": [{"atoms": "Si2–Si10", "group": "SiH(Si)(Si), which leaves", "length_ang": 2.58, "bond_order": 0.65, "charge": -0.19}, {"atoms": "Si2–F1", "group": "F", "length_ang": 1.748, "bond_order": 0.42, "charge": -0.68, "hydrogen_bonds_accepted": 0, "angle_from_the_leaving_atom": 173}, {"atoms": "Si2–Si3", "group": "SiH(Si)(Si)", "length_ang": 2.363, "bond_order": 0.89, "charge": -0.05, "angle_from_the_leaving_atom": 94}, {"atoms": "Si2–O14", "group": "OH", "length_ang": 1.689, "bond_order": 0.7, "charge": -0.89, "hydrogen_bonds_accepted": 1, "angle_from_the_leaving_atom": 93}, {"atoms": "Si2–H17", "group": "H", "length_ang": 1.497, "bond_order": 0.84, "charge": -0.2, "angle_from_the_leaving_atom": 83}]}, {"point": "saddle 4", "what": "Between the two ends of its descents, Si2–O12 forms.", "unstable_mode_per_cm": "81i", "that_mode_mostly_changes": ["Si2–O12"], "free_energy_at_25_C_kJ_per_mol": {"ωB97M-V": 10.3, "PBE0-D3(BJ)": 20.5, "r²SCAN-D4": 14.0, "LC-ωPBE-D3(BJ)": 25.0, "ωB97M-V in C-PCM": 11.6}, "energy_without_thermal_terms_by_ωB97M-V_kJ_per_mol": -78.1, "centre": "Si2", "centre's_charge": 0.97, "centre's_neighbours": [{"atoms": "Si2–Si10", "group": "SiH(Si)(Si), which leaves", "length_ang": 2.447, "bond_order": 0.78, "charge": -0.08}, {"atoms": "Si2–F1", "group": "F", "length_ang": 1.787, "bond_order": 0.41, "charge": -0.63, "hydrogen_bonds_accepted": 1, "angle_from_the_leaving_atom": 171}, {"atoms": "Si2–Si3", "group": "SiH(Si)(Si)", "length_ang": 2.413, "bond_order": 0.83, "charge": -0.03, "angle_from_the_leaving_atom": 97}, {"atoms": "Si2–O12", "group": "O(N)", "length_ang": 2.614, "bond_order": 0.12, "charge": -0.66, "hydrogen_bonds_accepted": 1, "angle_from_the_leaving_atom": 86}, {"atoms": "Si2–O14", "group": "OH", "length_ang": 1.746, "bond_order": 0.61, "charge": -0.9, "hydrogen_bonds_accepted": 1, "angle_from_the_leaving_atom": 87}, {"atoms": "Si2–H17", "group": "H", "length_ang": 1.508, "bond_order": 0.82, "charge": -0.24, "angle_from_the_leaving_atom": 95}]}, "intermediate 2", "saddle 2", "intermediate 3", "saddle 3", "the products' complex"], "barrier_at_25_C_kJ_per_mol": {"ωB97M-V": 69.4, "PBE0-D3(BJ)": 64.9, "r²SCAN-D4": 63.0, "LC-ωPBE-D3(BJ)": 66.0, "ωB97M-V in C-PCM": 75.6}}, "net_reaction": {"about": "That bond's reaction with the neutral reagent, between separate molecules in the continuum with no explicit water, each at 1 mol/L but for water, which is pure. Against eight measured equilibria, ωB97M-V's net reactions are 28 kJ/mol (109%) too favourable for the four in which HF replaces a borate's OH, and 6 (47%) off on average for the rest.", "smiles": "F[SiH]1[SiH]2[SiH2][SiH]3[SiH2][SiH]([SiH2]2)[SiH2][SiH]1[SiH2]3 + NO >> NO[SiH](F)[SiH]1[SiH2][SiH]2[SiH2][SiH2][SiH2][SiH]([SiH2]2)[SiH2]1", "free_energy_at_25_C_kJ_per_mol": {"ωB97M-V": -57.5, "PBE0-D3(BJ)": -32.8, "r²SCAN-D4": -48.2, "LC-ωPBE-D3(BJ)": -40.6, "ωB97M-V in C-PCM": -55.7}, "energy_without_thermal_terms_by_ωB97M-V_kJ_per_mol": -97.1}, "other_saddles_or_held_points": {"about": "These are the structures' own B3LYP-D4 energies, with no thermal terms, above the reactants' complex. None is on the paths above.", "list": [{"between": ["intermediate 1", "an intermediate with the bond broken and a new group on the centre"], "is_a_saddle": false, "energy_kJ_per_mol": 6.1, "changing_bonds_ang": ["Si–Si 4.62"]}, {"between": ["intermediate 4", "intermediate 3"], "is_a_saddle": true, "energy_kJ_per_mol": 21.6, "changing_bonds_ang": ["Si–Si 2.60", "Si–O 3.10"]}, {"between": ["the products' complex", "an intermediate with the bond broken and a new group on the centre"], "is_a_saddle": true, "energy_kJ_per_mol": 34.7, "changing_bonds_ang": ["Si–H 1.72", "O–H 1.39"]}]}, "starts_in_the_search": 9468, "doubts": ["Some of these results are doubtful; see the notes after them."], "series": ["A bond on an edge of a ten-atom cage cut from silicon and capped with H, as on a (100) face, in which what changes is the centre's groups", "SiHF–Si on an edge of a ten-atom cage cut from silicon and capped with H, as on a (100) face with each etchant"], "structures_ang": {"the separate cluster": ["F -0.754 -3.280 1.879", "Si 0.058 -1.846 1.924", "Si 1.551 -1.776 0.116", "Si 2.694 0.276 0.204", "Si 1.166 2.051 0.071", "Si -0.038 1.891 -1.937", "Si -1.201 -0.147 -2.011", "Si 0.331 -1.922 -1.885", "Si -2.692 -0.261 -0.201", "Si -1.504 -0.098 1.818", "Si -0.322 1.932 1.881", "H 0.779 -1.851 3.225", "H 2.516 -2.908 0.225", "H 3.473 0.363 1.470", "H 3.652 0.344 -0.934", "H 1.904 3.347 0.119", "H -1.000 3.023 -2.037", "H 0.899 1.978 -3.092", "H -1.965 -0.242 -3.289", "H -0.391 -3.223 -1.938", "H 1.267 -1.865 -3.041", "H -3.677 0.852 -0.287", "H -3.442 -1.546 -0.240", "H -2.432 -0.191 2.981", "H -1.295 3.058 1.814", "H 0.423 2.041 3.166"], "the reactants' complex": ["F 3.302 1.423 0.938", "Si 1.687 1.214 0.606", "Si 1.624 0.497 -1.623", "Si 3.171 -1.267 -1.775", "Si 2.537 -3.000 -0.319", "Si 0.384 -3.750 -0.885", "Si -1.154 -1.981 -0.703", "Si -0.460 -0.360 -2.241", "Si -1.118 -1.322 1.542", "Si 0.978 -0.450 2.094", "Si 2.532 -2.203 1.891", "O -1.298 1.452 0.144", "N -2.700 1.402 -0.113", "O -3.712 3.875 0.341", "O -1.320 2.564 2.490", "O -0.645 3.513 -1.295", "H 1.119 2.556 0.851", "H 2.046 1.604 -2.530", "H 4.539 -0.796 -1.421", "H 3.219 -1.786 -3.171", "H 3.508 -4.128 -0.438", "H -0.002 -4.867 0.022", "H 0.398 -4.284 -2.276", "H -2.509 -2.491 -1.068", "H -1.478 0.677 -2.539", "H -0.241 -1.091 -3.528", "H -2.257 -0.464 1.946", "H -1.264 -2.583 2.335", "H 0.998 0.070 3.492", "H 2.175 -3.313 2.818", "H 3.900 -1.735 2.254", "H -3.098 0.665 0.482", "H -2.828 1.062 -1.074", "H -3.358 2.939 0.164", "H -2.927 4.395 0.567", "H -1.285 2.128 1.567", "H -2.134 3.087 2.479", "H -0.879 2.703 -0.720", "H -1.453 4.046 -1.302"], "held point 1": ["F 0.722 3.465 -0.903", "Si -0.066 2.088 -0.418", "Si 1.100 1.376 1.490", "Si 0.668 -0.840 2.123", "Si 0.932 -2.267 0.284", "Si 3.207 -2.170 -0.299", "Si 3.780 0.024 -0.909", "Si 3.372 1.471 0.895", "Si 2.479 0.672 -2.755", "Si 0.198 0.578 -2.193", "Si -0.280 -1.644 -1.622", "O -2.328 -0.152 0.675", "N -2.818 0.629 1.765", "O -2.772 -2.594 1.323", "O -4.458 2.442 0.543", "O -3.547 0.604 -1.444", "H -1.451 2.547 -0.172", "H 0.842 2.309 2.625", "H -0.626 -0.999 2.828", "H 1.739 -1.198 3.101", "H 0.589 -3.666 0.673", "H 4.051 -2.604 0.850", "H 3.487 -3.088 -1.439", "H 5.226 0.084 -1.274", "H 4.214 1.068 2.057", "H 3.751 2.862 0.521", "H 2.854 2.051 -3.175", "H 2.757 -0.241 -3.899", "H -0.617 1.012 -3.365", "H 0.217 -2.488 -2.748", "H -1.735 -1.897 -1.495", "H -3.298 -0.009 2.412", "H -2.007 0.964 2.297", "H -2.190 -2.790 2.070", "H -3.869 1.850 1.109", "H -2.548 -1.627 1.054", "H -4.361 2.005 -0.327", "H -4.164 -0.107 -1.665", "H -3.052 0.278 -0.593"], "intermediate 1": ["F 0.397 3.283 -0.810", "Si -0.562 1.937 -0.155", "Si 1.012 1.539 1.570", "Si 0.988 -0.740 2.138", "Si 1.442 -2.046 0.241", "Si 3.590 -1.483 -0.522", "Si 3.645 0.785 -1.129", "Si 3.160 2.053 0.786", "Si 2.067 1.130 -2.833", "Si -0.086 0.614 -2.060", "Si -0.070 -1.667 -1.515", "O -1.685 0.556 0.407", "N -2.424 0.786 1.600", "O -4.482 -2.436 -0.052", "O -3.626 -0.104 -1.340", "O -3.327 -1.678 2.376", "H -1.697 2.891 0.058", "H 0.778 2.339 2.814", "H -0.319 -1.142 2.731", "H 2.031 -1.045 3.161", "H 1.430 -3.493 0.616", "H 4.597 -1.746 0.545", "H 3.953 -2.332 -1.693", "H 5.013 1.124 -1.626", "H 4.193 1.742 1.818", "H 3.283 3.507 0.480", "H 2.151 2.535 -3.323", "H 2.443 0.253 -3.982", "H -1.044 0.840 -3.185", "H 0.394 -2.483 -2.677", "H -1.418 -2.177 -1.146", "H -1.766 1.091 2.329", "H -3.040 1.592 1.434", "H -4.237 -1.638 -0.572", "H -4.270 0.617 -1.284", "H -4.083 -2.256 0.830", "H -2.896 0.153 -0.714", "H -3.032 -0.752 2.110", "H -2.502 -2.146 2.574"], "saddle 1": ["F 2.149 -0.737 2.106", "Si 1.661 -0.439 0.432", "Si 0.910 -0.363 -1.912", "Si -1.258 -1.115 -2.432", "Si -2.869 0.236 -1.398", "Si -2.669 2.429 -2.205", "Si -0.500 3.219 -1.790", "Si 1.021 1.787 -2.853", "Si -0.104 3.118 0.518", "Si -0.177 0.899 1.299", "Si -2.395 0.230 0.899", "O 3.016 -1.559 -0.070", "N 2.818 -2.938 0.177", "O 0.599 -2.182 0.742", "O 1.125 -0.937 4.582", "O -0.492 -2.846 3.236", "H 2.605 0.732 0.244", "H 1.773 -1.192 -2.825", "H -1.529 -1.202 -3.898", "H -1.442 -2.504 -1.899", "H -4.252 -0.265 -1.663", "H -3.675 3.311 -1.543", "H -2.959 2.467 -3.669", "H -0.376 4.619 -2.299", "H 2.393 2.360 -2.699", "H 0.739 1.788 -4.321", "H -1.105 3.986 1.210", "H 1.230 3.733 0.793", "H -0.139 1.071 2.794", "H -2.647 -1.147 1.419", "H -3.374 1.119 1.595", "H 3.041 -3.453 -0.680", "H 1.512 -0.784 3.691", "H -0.060 -2.374 0.056", "H 1.507 -2.838 0.525", "H 0.606 -0.138 4.759", "H 3.473 -3.241 0.907", "H -0.140 -2.625 2.346", "H -0.014 -2.224 3.825"], "intermediate 2": ["F -2.376 -0.413 -2.020", "Si -1.678 -0.719 -0.455", "Si -0.793 1.537 -0.236", "Si 0.962 1.777 1.307", "Si 2.842 0.551 0.625", "Si 3.651 1.617 -1.304", "Si 2.009 1.551 -2.978", "Si 0.045 2.558 -2.184", "Si 1.498 -0.693 -3.416", "Si 0.485 -1.611 -1.502", "Si 2.253 -1.645 0.048", "O -0.933 -1.022 1.246", "N -1.141 -2.291 1.780", "O -3.218 -0.250 0.344", "O -2.560 -1.542 4.038", "O -3.296 0.750 2.782", "H -2.090 -2.198 -0.481", "H -1.805 2.551 0.239", "H 0.553 1.351 2.678", "H 1.398 3.202 1.449", "H 3.909 0.583 1.674", "H 4.024 3.029 -0.994", "H 4.893 0.947 -1.792", "H 2.513 2.266 -4.191", "H 0.319 4.010 -1.948", "H -0.964 2.519 -3.288", "H 0.561 -0.720 -4.584", "H 2.736 -1.387 -3.894", "H 0.354 -3.072 -1.881", "H 3.504 -2.343 -0.391", "H 1.849 -2.356 1.304", "H -0.239 -2.758 1.954", "H -2.869 -0.683 3.641", "H -3.829 0.163 -0.282", "H -1.681 -2.861 1.097", "H -3.369 -2.033 4.246", "H -1.682 -2.199 2.679", "H -3.246 0.422 1.832", "H -2.591 1.410 2.860"], "saddle 2": ["F -2.443 -0.423 -1.972", "Si -1.742 -0.683 -0.404", "Si -0.792 1.534 -0.300", "Si 0.988 1.813 1.207", "Si 2.865 0.570 0.546", "Si 3.649 1.586 -1.418", "Si 2.003 1.431 -3.083", "Si 0.023 2.432 -2.318", "Si 1.542 -0.838 -3.439", "Si 0.496 -1.656 -1.493", "Si 2.274 -1.645 0.052", "O -0.955 -0.957 1.276", "N -1.126 -2.222 1.830", "O -3.259 -0.202 0.402", "O -2.570 -1.527 4.093", "O -3.227 0.793 2.854", "H -2.114 -2.164 -0.414", "H -1.779 2.589 0.135", "H 0.598 1.439 2.599", "H 1.418 3.245 1.286", "H 3.938 0.647 1.587", "H 4.000 3.014 -1.156", "H 4.901 0.923 -1.891", "H 2.486 2.122 -4.318", "H 0.271 3.899 -2.161", "H -0.997 2.316 -3.406", "H 0.624 -0.925 -4.619", "H 2.802 -1.520 -3.880", "H 0.366 -3.138 -1.805", "H 3.529 -2.365 -0.339", "H 1.864 -2.295 1.341", "H -0.210 -2.671 1.981", "H -2.838 -0.643 3.723", "H -3.889 0.193 -0.217", "H -1.677 -2.811 1.173", "H -2.005 -1.323 4.853", "H -1.638 -2.128 2.747", "H -3.260 0.464 1.906", "H -4.117 1.125 3.041"], "intermediate 3": ["F 3.231 2.258 -2.568", "Si 2.253 0.858 -2.249", "Si 1.538 1.638 -0.141", "Si -0.628 2.532 -0.380", "Si -2.005 2.482 1.526", "Si -0.678 2.171 3.432", "Si 0.332 0.059 3.316", "Si 1.875 0.033 1.543", "Si -1.239 -1.593 2.760", "Si -1.980 -1.156 0.565", "Si -3.397 0.623 1.187", "O 1.315 -0.775 -2.058", "N -0.062 -0.831 -2.281", "O 1.243 1.169 -3.568", "O -0.214 -3.565 -3.045", "O 2.019 -3.317 -1.403", "H 3.427 -0.045 -2.362", "H 2.344 2.818 0.305", "H -0.428 3.944 -0.832", "H -1.341 1.851 -1.498", "H -2.737 3.782 1.639", "H -1.528 2.260 4.657", "H 0.351 3.246 3.549", "H 1.056 -0.211 4.597", "H 3.252 0.273 2.074", "H 1.896 -1.337 0.959", "H -2.258 -1.671 3.859", "H -0.485 -2.886 2.862", "H -3.033 -2.254 0.477", "H -4.325 1.028 0.080", "H -4.290 0.467 2.384", "H -0.344 -0.061 -2.909", "H 0.064 -3.810 -3.941", "H 1.875 -2.349 -1.546", "H 1.350 2.053 -3.948", "H -0.275 -1.752 -2.729", "H -0.612 -0.796 -1.369", "H 0.589 -3.683 -2.486", "H 1.847 -3.455 -0.459"], "saddle 3": ["F 1.141 2.356 -2.677", "Si 1.565 0.731 -2.129", "Si 1.687 1.639 0.069", "Si 0.129 3.343 0.509", "Si -1.858 2.540 1.453", "Si -1.241 1.876 3.615", "Si 0.101 -0.037 3.431", "Si 1.958 0.347 2.032", "Si -1.315 -1.707 2.587", "Si -1.566 -1.243 0.300", "Si -2.794 0.768 0.226", "O 2.137 -0.928 -1.743", "N 1.350 -1.759 -0.916", "O 0.105 0.136 -2.762", "O 0.790 -4.095 -2.705", "O -0.419 -2.119 -4.150", "H 2.786 0.796 -2.981", "H 2.994 2.380 0.025", "H 0.717 4.302 1.494", "H -0.164 4.133 -0.720", "H -2.841 3.664 1.542", "H -2.432 1.553 4.453", "H -0.523 2.997 4.289", "H 0.636 -0.395 4.781", "H 2.963 1.064 2.875", "H 2.579 -0.974 1.713", "H -2.544 -1.731 3.439", "H -0.656 -3.034 2.786", "H -2.572 -2.255 -0.205", "H -2.936 1.248 -1.184", "H -4.196 0.609 0.727", "H 0.089 -1.375 -0.462", "H 0.372 -3.422 -3.300", "H -0.197 -1.287 -3.655", "H -0.493 0.838 -3.058", "H 1.187 -2.639 -1.431", "H 1.901 -1.986 -0.080", "H 1.613 -4.344 -3.151", "H -0.052 -1.990 -5.037"], "the products' complex": ["F 0.727 0.837 -0.211", "Si 0.397 0.274 1.445", "Si -0.679 -1.536 0.394", "Si 0.839 -2.646 -1.006", "Si 1.608 -1.338 -2.797", "Si -0.225 -0.636 -4.074", "Si -1.644 0.654 -2.728", "Si -2.401 -0.651 -0.929", "Si -0.540 2.640 -2.130", "Si 1.807 2.599 -2.249", "Si 2.895 0.519 -2.149", "O 0.013 -0.409 3.062", "N 0.546 0.273 4.201", "O -0.452 1.695 1.795", "O -2.496 -1.170 3.759", "O -0.903 -1.021 6.193", "H 1.858 0.326 1.749", "H -1.286 -2.565 1.292", "H 2.016 -3.113 -0.215", "H 0.213 -3.871 -1.588", "H 2.472 -2.209 -3.651", "H -0.957 -1.817 -4.612", "H 0.241 0.169 -5.240", "H -2.840 1.036 -3.540", "H -3.318 0.174 -0.088", "H -3.236 -1.743 -1.511", "H -0.970 3.099 -0.780", "H -1.020 3.694 -3.076", "H 2.213 3.271 -3.521", "H 4.051 0.579 -3.096", "H 3.484 0.308 -0.800", "H -2.660 -2.024 3.334", "H -0.290 -0.528 5.580", "H -0.443 2.340 1.073", "H 1.569 0.221 4.127", "H -1.592 -0.904 3.443", "H 0.305 1.266 4.100", "H -1.638 -1.248 5.593", "H 2.336 3.454 -1.147"], "held point 2": ["F -0.827 0.431 3.187", "Si 0.005 -0.012 1.825", "Si -1.598 -0.099 0.113", "Si -0.699 -0.157 -2.052", "Si 0.853 1.579 -2.321", "Si -0.351 3.589 -2.150", "Si -1.346 3.740 -0.028", "Si -2.796 1.918 0.287", "Si 0.337 3.712 1.609", "Si 1.557 1.710 1.452", "Si 2.529 1.638 -0.682", "O 0.145 -3.607 0.266", "N -0.360 -4.204 -0.939", "O 1.810 -1.722 -0.445", "O -1.674 -3.636 2.092", "O 2.119 -5.070 1.090", "H 0.621 -1.306 2.191", "H -2.530 -1.244 0.329", "H -1.832 0.127 -2.982", "H -0.154 -1.486 -2.418", "H 1.475 1.495 -3.675", "H 0.557 4.752 -2.357", "H -1.405 3.641 -3.202", "H -2.118 5.013 0.075", "H -3.869 1.956 -0.746", "H -3.446 2.022 1.622", "H -0.271 3.836 2.963", "H 1.246 4.876 1.409", "H 2.611 1.679 2.508", "H 3.281 2.915 -0.857", "H 3.506 0.528 -0.815", "H -0.877 -5.044 -0.654", "H -1.083 -3.570 -1.296", "H 2.471 -1.691 0.260", "H 1.162 -2.448 -0.162", "H -2.309 -2.945 1.857", "H -0.957 -3.593 1.362", "H 2.872 -4.825 0.534", "H 1.347 -4.495 0.750"], "intermediate 4": ["F -3.662 1.259 -0.677", "Si -2.223 0.304 -0.948", "Si -0.883 2.060 -0.109", "Si 0.745 1.456 1.474", "Si 2.524 0.228 0.566", "Si 3.485 1.455 -1.188", "Si 1.863 1.856 -2.836", "Si 0.210 3.196 -1.854", "Si 0.852 -0.155 -3.497", "Si -0.211 -1.152 -1.647", "Si 1.653 -1.750 -0.341", "O -1.206 -1.431 4.134", "N -0.427 -2.212 3.228", "O -2.835 -0.867 0.103", "O -1.712 -3.144 0.974", "O -3.098 -0.118 2.699", "H -2.541 0.233 -2.409", "H -1.712 3.108 0.573", "H 0.123 0.675 2.581", "H 1.279 2.706 2.092", "H 3.554 -0.024 1.619", "H 4.035 2.750 -0.691", "H 4.628 0.689 -1.764", "H 2.489 2.578 -3.985", "H 0.830 4.448 -1.328", "H -0.785 3.613 -2.885", "H -0.133 0.186 -4.569", "H 1.885 -1.011 -4.156", "H -0.679 -2.469 -2.221", "H 2.743 -2.437 -1.102", "H 1.306 -2.669 0.783", "H -0.126 -3.024 3.773", "H -1.054 -3.637 0.463", "H -2.318 -1.693 0.278", "H 0.425 -1.674 3.033", "H -1.898 -0.990 3.576", "H -1.220 -2.808 1.784", "H -2.864 0.822 2.735", "H -3.044 -0.355 1.737"], "saddle 4": ["F -3.274 0.097 0.324", "Si -1.860 -0.637 -0.486", "Si -0.783 1.501 -0.184", "Si 1.164 1.751 1.102", "Si 2.869 0.357 0.307", "Si 3.468 1.169 -1.813", "Si 1.595 1.130 -3.226", "Si -0.135 2.390 -2.268", "Si 0.859 -1.089 -3.368", "Si 0.124 -1.841 -1.264", "Si 2.062 -1.827 0.060", "O -0.839 -0.871 1.910", "N -1.008 -2.199 2.275", "O -2.493 -2.182 0.022", "O -1.469 0.593 3.970", "O -3.781 1.417 2.670", "H -2.432 -0.440 -1.866", "H -1.710 2.550 0.360", "H 0.944 1.516 2.557", "H 1.656 3.160 0.992", "H 4.067 0.401 1.201", "H 3.998 2.559 -1.692", "H 4.559 0.340 -2.402", "H 1.973 1.668 -4.568", "H 0.318 3.809 -2.138", "H -1.281 2.410 -3.226", "H -0.252 -1.158 -4.365", "H 1.963 -1.929 -3.924", "H -0.127 -3.306 -1.501", "H 3.151 -2.661 -0.537", "H 1.815 -2.414 1.413", "H -0.109 -2.705 2.309", "H -0.783 1.268 4.073", "H -3.402 -2.101 0.352", "H -1.621 -2.642 1.552", "H -1.179 0.047 3.167", "H -1.455 -2.301 3.199", "H -2.979 1.201 3.200", "H -3.613 0.970 1.815"]}, "notes_on_the_results": {"doubts": ["Another path's highest level is nearly as low, and its barrier differs by over 10 kJ/mol. Which of the two is taken is uncertain."]}, "run_times": ["search by a learned potential (OrbMol-v2) plus a model of solvation (39 atoms): 1,207 s on 32 vCPUs (Intel Xeon).", "convergence of saddles, with the descents to their ends, by B3LYP-D4 in C-PCM water, in PySCF, 9 runs (39 atoms): 921 to 4,346 s each on 32 vCPUs (AMD EPYC, Intel Xeon).", "relaxation of the lowest candidates by B3LYP-D4 in C-PCM water, in PySCF, 6 runs (39 atoms): 1,100 to 1,914 s each on 32 vCPUs (AMD EPYC).", "vibrations by B3LYP-D4 in C-PCM water, in PySCF, 28 runs (26 to 39 atoms): 902 to 3,009 s each on 32 vCPUs (AMD EPYC, Intel Xeon).", "def2-TZVPD single points in PySCF, in four functionals in SMD water, and in ωB97M-V also in C-PCM and a vacuum, 17 runs (39 atoms): 956 to 1,670 s each on 16 vCPUs (AMD EPYC, Intel Xeon).", "search by a learned potential (OrbMol-v2) plus a model of solvation, 7 runs (5 to 39 atoms): 11 to 1,588 s each on 16 vCPUs (AMD EPYC).", "relaxed scan of a bond by B3LYP-D4 in C-PCM water, in PySCF, 2 runs (39 atoms): 2,994 to 4,095 s each on 32 vCPUs (AMD EPYC).", "relaxation of the lowest candidates by B3LYP-D4 in C-PCM water, in PySCF, 2 runs (26 to 31 atoms): 101 to 771 s each on 16 vCPUs (AMD EPYC, Intel Xeon).", "relaxation of the lowest candidates by B3LYP-D4 in C-PCM water, in PySCF, 4 runs (5 to 13 atoms): 19 to 147 s each on 4 vCPUs (AMD EPYC).", "vibrations by B3LYP-D4 in C-PCM water, in PySCF, 4 runs (5 to 13 atoms): 11 to 197 s each on 4 vCPUs (AMD EPYC).", "def2-TZVPD single points in PySCF, in four functionals in SMD water, and in ωB97M-V also in C-PCM and a vacuum, 4 runs (5 to 13 atoms): 28 to 124 s each on 4 vCPUs (AMD EPYC).", "search by a learned potential (OrbMol-v2) plus a model of solvation (5 atoms): 72 s on 4 vCPUs (AMD EPYC).", "def2-TZVPD single points in PySCF, in four functionals in SMD water, and in ωB97M-V also in C-PCM and a vacuum, 2 runs (26 to 31 atoms): 558 to 907 s each on 8 vCPUs (AMD EPYC)."]}